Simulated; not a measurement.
{"formula": "VMo4Ir5", "space_group": "P4/mmm", "property": "Mössbauer parameters", "of": {"nucleus": "193Ir"}, "method": {"name": "r²SCAN", "program": "dft", "known_error": "These runs use's own PAW data, which differ from the ground state's."}, "notes": ["Spin–orbit coupling is left out, which can move the gradients at and beside Ir. In our tests it moved some heavy elements' by next to nothing, and Bi's in Bi₂Se₃ by over half."], "caution": "Some of these results are doubtful; see the notes after them.", "structure": {"cell": {"a": 2.748, "c": 19.237}, "sites": [["V", "1a", 0, 0, 0], ["Mo", "2g", 0, 0, 0.1959], ["Mo", "2g", 0, 0, 0.3987], ["Ir", "1d", 0.5, 0.5, 0.5], ["Ir", "2h", 0.5, 0.5, 0.0948], ["Ir", "2h", 0.5, 0.5, 0.2973]], "relaxed_in": "r²SCAN", "starting_structure": "a calculated one from the Alexandria database"}, "values": {"sites": {"Ir1": {"isomer_shift_mm_per_s": 1.03, "quadrupole_splitting_mm_per_s": 0.09, "Vzz_1e21_V_per_m2": 0.6, "asymmetry": 0, "Vzz_axis": "along c"}, "Ir2": {"isomer_shift_mm_per_s": 1.16, "quadrupole_splitting_mm_per_s": 0.71, "Vzz_1e21_V_per_m2": 4.58, "asymmetry": 0, "Vzz_axis": "along c"}, "Ir3": {"isomer_shift_mm_per_s": 1.03, "quadrupole_splitting_mm_per_s": 0.11, "Vzz_1e21_V_per_m2": 0.72, "asymmetry": 0, "Vzz_axis": "along c"}}, "mean_isomer_shift_mm_per_s": 1.08}, "ground_state": {"method": "r²SCAN", "program": "dft", "energy_above_hull_meV_per_atom": 30, "magnetic_order": "none", "kind_of_order_is_decided_in_this_method": false}, "notes_on_the_results": {"notes": ["The parameters are for atoms at rest. Velocities are for the γ ray of 73 keV. The splitting has the sign of eQVzz, for the ground level's tabulated quadrupole moment Q of +751 mb (Stone, IAEA, INDC(NDS)-0833, 2021). A site's number counts its element's sites in the structure's order.", "At Ir1, a coarser mesh of k-points changes the quadrupole splitting by 0.02 mm/s.", "At Ir2, a coarser mesh of k-points changes the quadrupole splitting by 0.04 mm/s.", "At Ir3, a coarser mesh of k-points changes the quadrupole splitting by 0.01 mm/s.", "By Löwdin's projections in the DFT code, Ir1's d orbitals hold 7.86 electrons, and dxy + dx²−y² − (dxz + dyz)/2 − dz² is +0.02, with z along the axis of Vzz; Ir2's d orbitals hold 7.90 electrons, and dxy + dx²−y² − (dxz + dyz)/2 − dz² is −0.01, with z along the axis of Vzz; Ir3's d orbitals hold 7.86 electrons, and dxy + dx²−y² − (dxz + dyz)/2 − dz² is +0.02, with z along the axis of Vzz. These counts move charge from anions to cations, so they compare only between sites with like neighbours, and to about 0.03 electron. A positive imbalance makes Vzz more positive, but uneven p orbitals, which aren't counted, often outweigh it.", "The isomer shift is against Ir metal, from the density at the nucleus by a straight line that is fitted to the measured shifts of 7 sites. So few sites make the known error itself unsure, and five of them are complex ions, which we calculated in salts of our own choice.", "The remaining notes are on the crystal's structure and ground state.", "The magnetic order is undecided, since the lowest states are too close to rank with confidence."]}, "run_times": {"this_property": ["r²SCAN single point with electric field gradients (10 atoms, 2,646 k-points): 1.9 min on 4 vCPUs (Intel Xeon).", "r²SCAN single point with electric field gradients on a coarser k-mesh as a check (10 atoms, 1,296 k-points): 89 s on 4 vCPUs (Intel Xeon).", "r²SCAN single point (10 atoms, 676 k-points): 32 s on 4 vCPUs (AMD EPYC).", "Together these used 16 vCPU-minutes."]}}